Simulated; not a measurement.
{"title": "F₂ breaking the Si–N back bond of (*N)₃SiF, on amorphous Si₃N₄ with 4.3 F and 4.3 NH per nm², at site 1", "sort": "cleavage of a back bond", "process": "chemical etching, by neutral molecules or atoms in a vacuum, with no ions, light or solvent", "equation": "(*N)₃SiF + F₂(g) → (*N)₂SiF₂ + *NF", "notation": "A star marks an atom that is bound to the rest of the solid, a dot a dangling bond, and (g) one molecule or atom in the gas.", "surface": "amorphous Si₃N₄ with 4.3 F and 4.3 NH per nm². The values are those of this slab's site 1 alone, and a glass's other sites can differ widely, even with the same formula.", "molecules": ["F₂, fluorine"], "series": [{"series": "A molecule breaks one of a surface atom's bonds (the proton's relay: none; the surface: amorphous Si₃N₄ with 4.3 F and 4.3 NH per nm²; the site: 1; the bond: to *N (a back bond); the atom's end groups: F; the atom's bonds to the solid: 3)", "what_changes": "the etchant", "here": "F₂"}, {"series": "A molecule breaks one of a surface atom's bonds (the etchant: F₂; the proton's relay: none; the atom's end groups: F; the atom's bonds to the solid: 3; the kind of bond: one to the solid)", "what_changes": "the surface and its site, and where an atom has unlike bonds the one that breaks", "here": "amorphous Si₃N₄ with 4.3 F and 4.3 NH per nm²; site 1; (*N)₃SiF; bond to *N (a back bond)"}, {"series": "A molecule breaks one of a surface atom's bonds (the etchant: F₂; the proton's relay: none; the surface: amorphous Si₃N₄ with 4.3 F and 4.3 NH per nm²; the site: 1; the atom's end groups at first: F; the kind of bond: one to the solid; the earlier steps' gas: HF)", "what_changes": "the number of earlier steps on that atom", "here": "0, (*N)₃SiF, bond to *N (a back bond)"}], "method": {"slab": "The slab was cut from a glass that learned NEP potentials quenched from the melt, and that r²SCAN+rVV10 relaxed to zero stress. Its lower part is held, and the cut bonds there are capped with H. The learned PET-MAD-S 1.6 annealed both the glass and the slab's top, and r²SCAN+rVV10 then chose among several forms. For this record DFT relaxed all but the 39 held atoms of the slab's 95 (Si₃₁N₄₁H₁₈F₅), in a periodic cell of 10.73 by 10.87 Å at 87° (1.16 nm²) that is 22.5 Å high. The cell's sides and the held atoms' places were set beforehand, with our DFT code, another plane-wave PAW code.", "dft": "Plane-wave PAW DFT in VASP 6.6.1, with a cutoff of 500 eV, the Γ point alone, Gaussian smearing of 0.01 eV and a dipole correction. Each gas is one molecule in a box, at the same cutoff. The PAW datasets are VASP's F_GW_new, H_GW, N_GW_new and Si, whose projectors are applied in real space on slabs. Structures were converged on r²SCAN+rVV10's own forces, to 0.03 eV/Å unless a doubt says otherwise, by our optimiser, in which a learned potential only chooses the next point. Each energy is then a single point from a fresh start, with its total moment held at a whole number. Where a closed shell on a slab had orbitals that polarise easily, or a narrow gap, a start with opposed moments was tried too, and a triplet if that won, if the gap was narrow or, in r²SCAN+rVV10, if one atom had filled and empty levels close together. A molecule with a small gap was tried at other total moments. Other methods began from r²SCAN+rVV10's moments, and on a slab kept an open shell's total. The lowest state is given, and that search can miss a lower one. The values in HSE06-D3(BJ), rev-vdW-DF2 and RPBE are such single points on r²SCAN+rVV10's structures, and not those methods' own minima or saddles. RPBE has no dispersion term, so can put a state that dispersion binds, as it does a large adsorbed molecule, far too high. Short launches in RPBE start each run, seed its spins, and print the charges of r²SCAN+rVV10's orbitals, which they then hold still. Their energies and forces, of which VASP can warn, aren't used. HSE06's exact exchange is on VASP's coarser grid (PRECFOCK = Fast), which by an estimate puts about 1% of such cases off by 0.02 to 0.05 eV, or over 10% of a small value.", "search": "Paths were searched with the potential PET-MAD (PET-MAD-S 1.6, learned from r²SCAN without spin), with D3(BJ) added. From 3 choices of reacting atoms it relaxed 80 poses with the bonds half made, tried to climb from 11 of them to saddles, and drove the bonds from 26 other starts, and found 0 paths. A path, or another reaction altogether, may exist. Beside those counts, a second search from 33 new starts, with another learned potential, offered DFT no further path. Paths that begin after some other reaction were refused. That was so for 12 of the first search's tries, so another reaction may come first. Products with no other broken bond were also sought from every side of the bond. A further try sought open lines along which to lead the etchant to the bond, but none looked promising in PET-MAD, so DFT followed none.", "zero_point_terms": "They are harmonic, from the vibrations of 9 atoms at and around the reacting bonds, with all the others held. DFT's are from central differences of 0.03 Å, which soften the turning of an X–H, so that a free H₂'s or HF's reads up to about 200i cm⁻¹. "}, "known_errors": ["Where 17 saddles from the same search were set against experiments, mostly for small molecules on silicon and metals, r²SCAN+rVV10's energy from the gas was off by 0.38 eV on average (70% of their mean size), and too low in 16. Against seven measured activation energies of eliminations from silanes, halodisilanes and germanes in the gas, r²SCAN+rVV10 with zero-point terms was off by 0.18 eV on average (8%), and missed our mark on the changes between like reactions (0.28 eV off, or about 100% of their mean size). On those molecules ωB97M-V (7%) and CCSD(T) (5%) met our marks. The highest step of one atom's removal didn't predict the measured activation energies of eight whole etches of Si and SiO₂, and missed our mark. Three of those, all by halogens or their atoms, had a stage for which no path to a stable product was found, and the other five were off by 0.8 eV on average (about 80%). These checks, and any counts of repeated searches, are from calculations in our DFT code, another code. The quickest 26 of 28 steps that were searched afresh in both codes had the same sort of outcome, though in one a search found only a part of the path. Their r²SCAN+rVV10 barriers and other energies differed by a mean 0.018 eV (under 2%), and by at most 0.05 eV but for two reaction energies (0.13 and 0.28 eV), whose searches probably found different products. The other 2 weren't compared.", "In a random 44 steps with a whole barrier, a harder search from another seed moved that by a mean 0.04 eV (3%), and lowered no highest saddle by over 0.05 eV, but in two it found only a barrier 0.3 or 0.5 eV (5 or 48%) higher. Of eight with a partial or stray path, it lowered one by 1.05 eV (75% of those barriers' mean). Of 11 with no barrier, it gave a saddle in one. ", "Energies are electronic ones, extrapolated to no smearing, with no zero-point, thermal or entropy terms and no spin–orbit coupling. They hold for this slab and coverage, and the slab's size wasn't varied for this case."], "doubts": ["In this step both of the molecule's halves form new bonds. A step in which one atom is taken and the rest escapes as a radical wasn't searched, and may be easier.", "This is one patch of 1.2 nm² of one glass, whose sites differ from each other and from other patches'. Its top has tetrahedra that share an edge, which may be unusually reactive."], "reacting_bonds": {"mechanism_searched": "The reacting Si atom gains F, and the N atom from which it parts gains F.", "where_the_product's_search_began": "directly", "bonds_to_form": ["Si71–F96", "N58–F97"], "bonds_to_break": ["F96–F97", "Si71–N58"]}, "outcome": "No path for this step was found, so the barrier is unknown. The search ended thus: “The search with the potential found no path.” The product is the lowest that a separate search with the potential found, relaxed by DFT.", "values": [{"quantity": "barrier", "definition": "No path was found.", "eV": null}, {"quantity": "reaction energy", "definition": "The energy of the surface after the step less that of the reactants apart. It's negative where the step releases energy.", "eV": {"r²SCAN+rVV10": -4.16, "HSE06-D3(BJ)": -3.89, "rev-vdW-DF2": -3.84, "RPBE": -3.29}, "agreement": "The slab's 3 methods with dispersion agree on the sign, and span 0.32 eV, or 8% of r²SCAN+rVV10's value. RPBE, without dispersion, has the same sign as r²SCAN+rVV10.", "zero_point_term_to_add_eV": {"r²SCAN+rVV10": 0.07}}], "states": {"about": "All of these are r²SCAN+rVV10's, unless a key names another method. An atom's number is its place in the cell, and a bonded neighbour is any atom within about 1.3 times the sum of the covalent radii, which at a saddle can be a mere contact. Energies count from the surface before the step, with any arriving gas far away. A slab's gap and edges are those of the whole thin slab at its k-points, surface states and underside included, so they aren't the material's own. Where a molecule has no bound empty level, its LUMO is a state of its box. The dipole is the whole cell's, and is positive where its positive end is on top. Bader's charges are from VASP's smooth valence density, in basins that critic2 found, and in tests lay up to 0.23 e from those of our DFT code (about 6% of Si's, and 10% of H's). ", "in_order": [{"state": "the surface before the step", "is": "a minimum", "lengths_Å": {"Si71–N58": 1.8}, "bonded_neighbours_Å": {"N58": "Si61 1.74, Si41 1.75, Si71 1.80", "Si71": "F95 1.58, N66 1.73, N70 1.77, N58 1.80"}, "bader_charges_e": {"N58": -2.29, "Si71": 3.12}, "gap_eV": {"r²SCAN+rVV10": 4.04, "HSE06-D3(BJ)": 4.96}, "band_edges_from_the_vacuum_eV": {"r²SCAN+rVV10": {"highest_filled": -6.24, "lowest_empty": -2.2}, "HSE06-D3(BJ)": {"highest_filled": -6.93, "lowest_empty": -1.96}}, "dipole_e_Å": -0.63}, {"state": "the arriving gas", "is": "a molecule of F₂", "lengths_Å": {"F96–F97": 1.4}, "bonded_neighbours_Å": {"F96": "F97 1.40", "F97": "F96 1.40"}, "bader_charges_e": {"F96": 0.0, "F97": 0.0}, "homo_lumo_gap_eV": {"r²SCAN+rVV10": 4.66, "HSE06-D3(BJ)": 7.13}}, {"state": "the surface after the step", "is": "a minimum", "energy_eV": -4.16, "lengths_Å": {"Si71–F96": 1.57, "N58–F97": 1.46, "F96–F97": 2.54, "Si71–N58": 3.32}, "bonded_neighbours_Å": {"N58": "F97 1.46, Si61 1.74, Si41 1.75", "Si71": "F96 1.57, F95 1.58, N70 1.73, N66 1.74", "F96": "Si71 1.57", "F97": "N58 1.46"}, "bader_charges_e": {"N58": -1.24, "Si71": 3.2, "F96": -0.83, "F97": -0.38, "sum over the atoms from the gas": -1.22}, "gap_eV": {"r²SCAN+rVV10": 3.64, "HSE06-D3(BJ)": 4.81}, "band_edges_from_the_vacuum_eV": {"r²SCAN+rVV10": {"highest_filled": -6.43, "lowest_empty": -2.79}, "HSE06-D3(BJ)": {"highest_filled": -7.11, "lowest_empty": -2.31}}, "dipole_e_Å": -0.78}]}, "structures": {"about": "Positions in Å of the reacting groups and the atoms that hold them, with the vacuum along +z. The minima and saddles are r²SCAN+rVV10's. The slab is periodic in its plane, so two bonded atoms may be printed a cell apart.", "the surface before the step": "Si41 10.53 0.25 10.89; N58 10.48 1.36 12.25; Si61 9.42 2.74 12.23; N66 12.94 2.71 12.57; N70 13.06 -0.01 13.31; Si71 12.00 1.40 13.21; F95 11.52 1.78 14.67", "the surface after the step": "Si41 10.51 0.25 10.88; N58 10.25 1.42 12.16; Si61 9.31 2.89 12.20; N66 13.07 2.67 12.64; N70 13.36 -0.11 13.44; Si71 13.05 1.52 13.95; F95 14.24 1.90 14.92; F96 11.74 1.69 14.80; F97 9.91 0.68 13.37"}, "run_times": ["search for the lowest product with the learned potential PET-MAD and D3(BJ), 2 runs (97 atoms): 334 to 339 s each on 16 vCPUs (AMD EPYC, Intel Xeon).", "search for the step's paths with the learned potential PET-MAD and D3(BJ), 2 runs (97 atoms): 4,367 to 7,681 s each on 16 vCPUs (AMD EPYC, Intel Xeon).", "starts for a second search with the learned potential PET-MAD and D3(BJ), 2 runs (97 atoms): 439 to 455 s each on 8 vCPUs (AMD EPYC).", "searches for saddles and their ends with a learned potential, and not DFT, 2 runs (97 atoms): 111 to 225 s each on one shared H100.", "r²SCAN+rVV10 relaxation in VASP, with the learned potential PET-MAD choosing the steps (95 atoms): 328 s on 16 vCPUs (AMD EPYC).", "r²SCAN+rVV10 single point in VASP, after a rough start in RPBE, 10 runs (95 to 97 atoms): 145 to 501 s each on 32 vCPUs (AMD EPYC, Intel Xeon).", "r²SCAN+rVV10 relaxation of a molecule in VASP, with the learned potential PET-MAD choosing the steps (2 atoms): 123 s on 8 vCPUs (AMD EPYC).", "r²SCAN+rVV10 single point of a molecule in VASP, after a rough start in RPBE (2 atoms): 95 s on 8 vCPUs (AMD EPYC).", "r²SCAN+rVV10 relaxation in VASP, with the learned potential PET-MAD choosing the steps, 7 runs (95 to 97 atoms): 179 to 524 s each on 32 vCPUs (AMD EPYC, Intel Xeon).", "rev-vdW-DF2 single point of a molecule in VASP, after a rough start in RPBE (2 atoms): 82 s on 8 vCPUs (AMD EPYC).", "RPBE single point of a molecule in VASP, after a rough start in RPBE (2 atoms): 48 s on 8 vCPUs (AMD EPYC).", "HSE06-D3(BJ) single point of a molecule in VASP, after a rough start in RPBE (2 atoms): 30 s on 8 vCPUs (AMD EPYC).", "rev-vdW-DF2 single point in VASP, after a rough start in RPBE, 5 runs (95 to 97 atoms): 123 to 402 s each on 16 vCPUs (AMD EPYC, Intel Xeon).", "RPBE single point in VASP, after a rough start in RPBE, 5 runs (95 to 97 atoms): 134 to 391 s each on 16 vCPUs (AMD EPYC, Intel Xeon).", "HSE06-D3(BJ) single point in VASP, after a rough start in RPBE, 5 runs (95 to 97 atoms): 196 to 936 s each on 32 vCPUs (AMD EPYC, Intel Xeon).", "r²SCAN+rVV10 force constants by finite differences in VASP, 5 runs (95 to 97 atoms): 611 to 2,447 s each on 32 vCPUs (AMD EPYC).", "r²SCAN+rVV10 force constants by finite differences in VASP (2 atoms): 323 s on 8 vCPUs (AMD EPYC).", "r²SCAN+rVV10 search for saddles and their ends in VASP, with the learned potential PET-MAD choosing the steps (97 atoms): 2,158 s on 32 vCPUs (AMD EPYC).", "search for open lines to the bond with the learned potential PET-MAD and D3(BJ) (97 atoms): 901 s on 16 vCPUs (AMD EPYC).", "search for an intact product with the learned potential PET-MAD and D3(BJ) (97 atoms): 692 s on 16 vCPUs (AMD EPYC)."]}